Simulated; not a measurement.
{"formula": "CeCu2Si2", "space_group": "I4/mmm", "property": "phonon-limited electrical resistivity", "method": {"name": "An attempt at harmonic phonons and their coupling to the electrons by linear response in r²SCAN, without spin–orbit coupling, and then at the Boltzmann equation, whose result our own script scales to the converged plasma energy", "program": "dft", "known_error": "In our tests it gave 0.35 to 1.6 times the measured resistivities of 37 compounds, and typically 0.85 times, but no crystal in those tests has f electrons among its bands."}, "notes": ["r²SCAN treats the f electrons of Ce as ordinary band electrons, which is wrong where they are nearly localised. Their repulsion, which is left out, makes them heavier and scatters the carriers, so the real resistivity may be several times higher. Spin–orbit coupling is left out, which may matter with Ce.", "The remaining notes are on the crystal's structure and ground state.", "r²SCAN leaves the 4f electron of trivalent Ce at the Fermi level, which can make an insulator a metal. A partly filled 4f shell has several states in r²SCAN, and a calculation can end in one that is up to 0.1 eV per atom above the lowest.", "r²SCAN can give a metal moments that are too large, or that the real one lacks, and can choose the wrong order."], "caution": "Some of these results are doubtful; see the notes after them.", "values": {"resistivity_300K_microohm_cm": null}, "structure": {"cell": {"a": 4.065, "c": 9.925}, "sites": [["Ce", "2a", 0, 0, 0], ["Cu", "4d", 0, 0.5, 0.25], ["Si", "4e", 0, 0, 0.3789]], "relaxed_in": "r²SCAN", "starting_structure": "a measured one from the Crystallography Open Database"}, "ground_state": {"method": "r²SCAN", "program": "dft", "energy_above_hull_meV_per_atom": 0, "magnetic_order": "antiferromagnetic"}, "notes_on_the_results": {"notes": ["No value is given. The ground state has moments, which a run in PBEsol didn't keep, and this calculation is of the crystal without them.", "The run's numbers follow all the same. They may be far off.", "The DFT code relaxed the crystal again in r²SCAN, where its volume is 1.7% smaller. Linear response gave its harmonic phonons and their coupling to the electrons, on a mesh that stands for a supercell 12 Å wide. The electrons' smearing of 0.4 eV, with which the phonons were calculated, can hide a weak charge-density wave. For the sums over the Fermi surface, the phonons and their coupling were interpolated onto a much denser mesh.", "By the Boltzmann equation, phonons give a perfect crystal 39.1 μΩ cm at 300 K, as the inverse of its mean conductivity. It is 36.2 in the plane of a and b, and 46.6 along c.", "Carriers, in r²SCAN: a plasma energy of 2.29 eV, 0.61 states per eV per atom at the Fermi level, and a root mean square speed of 0.23 × 10⁶ m/s. The plasma energy is a root mean square over directions. It is 2.43 in the plane of a and b, and 1.99 along c.", "Scattering: λ = 0.17, and λ_tr = 0.19 with each collision counted by how much it turns the current. Half of λ_tr comes from phonons under 15.5 meV. The lifetime, by Drude's formula, is 23.8 fs.", "In μΩ cm, the resistivity is 1207 λ_tr over the square of the plasma energy in eV, times 0.94 for how fully 300 K excites the phonons, and times 0.97 for the rest: the current favours the states that scatter least, and the bands change within kT of the Fermi level. With only the temperature and the phonons' excitation changed, as in Ziman's formula, it rises by 0.374% per K at 300 K, and falls to 5.84 μΩ cm at 77 K, where that formula errs high. Half of the resistivity at 77 K comes from phonons under 12.2 meV.", "The mean free path, weighted by the current, is 6.43 nm. A square wire 8 nm wide along a, the best of three directions at right angles, would have 61.9 μΩ cm, if its walls scatter every electron diffusely. Wires in other directions may differ: in our two tests on cubic metals, they gave up to 7% more in NiAl, and about twice as much in ReO₃.", "By Drude's formula, the resistivity is scaled from the plasma energy on the Fermi surface's mesh to the converged one. The mean free path isn't scaled, and its change with the mesh isn't given. With an eighth of the points on the mesh for the Fermi surface, the resistivity comes out 1% lower, and the wire's differs by under 1%. The full mesh's density of states is within 3% of the converged one. The phonons' own mesh wasn't refined. At q = (0.5, 0, 0.5) in the reciprocal axes of the cell that is given, where a distortion would double the primitive cell, the phonons are merely interpolated, so an instability there could be missed."]}, "run_times": {"this_property": ["r²SCAN single point, 2 runs (5 atoms): 5 s (128 k-points) and 11 s (1,125 k-points) on 4 vCPUs (Intel Xeon).", "r²SCAN relaxation (5 atoms, 512 k-points, 6 steps): 15 s on 4 vCPUs (Intel Xeon).", "r²SCAN DFPT electron–phonon coupling with its ground state, Boltzmann resistivity and Eliashberg equations (5 atoms, 432 k-points, 16-point q-mesh, 16,000-point fine k- and q-mesh): 2.8 h on 16 vCPUs (Intel Xeon).", "Together these used 44 vCPU-hours."]}}